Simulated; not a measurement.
{"series": "Thermal ALD on Cu(111) from [CuI]3", "what_changes": "the co-reactant", "about": "These values are gathered from the members' own records, and the series may have further members that aren't given here. A pair of members is compared in the methods that have both. The methods disagree on it if two put it in opposite orders, each by more than any stated margin, and it's otherwise too close to tell if one is within that margin. Signs are counted likewise. A percentage is null where the mean size is within the margin. Agreement between methods doesn't show that they're right.", "quantities": [{"quantity": "the lowest temperature at which the film grows, limited or not, in K", "methods_and_checks": ["Our own mean-field simulations of thermal ALD on one face of the film, every 25 °C from 50 to 650 °C, with rate constants from plane-wave DFT: rev-vdW-DF2's structures and vibrations, and each functional's single points. The model has only the film's own surface and buries free carbon only where a quantity says so, so it can miss the decomposition that ends a real window. It assumes that by-products never return, so that an uphill cycle can run, that a dose of Si or B limits itself, and that just one layer of a compound film can react in a cycle, and mixes freely. It also assumes that H and a co-reactant's own species don't crowd the precursor's, though in DFT's layers they do. Many windows rest on that, so a note gives rev-vdW-DF2's value with shared crowding where it differs. Each cycle has its own list of steps, whose choice can change a carbon-bearing precursor's growth hundreds of times, and decide whether there is any. A full layer can jam, since a step's products need their whole size in it, which can give a false lack of growth. Growth counts as the film's where it's near its composition, the precursor doesn't go on depositing with its residues, and no one foreign solid stays favoured, with over one atom a nm² of its foreign elements on the face, through all the doses (in unlimited growth, the precursor's) of the last cycle, or of most of the last ones where they swing. One usually is after some dose, so a real film may be impure. Growth doesn't count as self-limited where a longer dose of the precursor, or of a co-reactant with Al or Zn, was found to raise the deposit steeply, to several layers. All four functionals put every checked deposition from a halide, a carbonyl or RuO4 too far uphill, by about half of its enthalpy's mean size, so a lack of growth, or etching, may be false even where they agree. This model missed our pass mark against published processes (70% of each outcome right, and temperatures within 50 K, better than guessing their median and 75% in order). So did an earlier version, whose cases guided its changes. It ran at its own doses, on flat faces, and is fitted to no case, but wasn't built blind to any. Growth counted, self-limited or not, at any temperature that the paper tried, unless one foreign solid stayed favoured. The figures are rev-vdW-DF2's. Its new cases are too few for a pass. Of 6 processes that grew the metal, it grew it in 3, but all of those are just old cases with one more dose. In 6 that grew an oxide or a nitride, it grew no metal, but nothing else either. For 7 precursors, its temperatures of decomposition were a mean 219 K from the published ones (42% of the absolute temperature; +162 K with its sign), or 120 K (23%; +40 K) if their carbon can become graphite, against 85 K for guessing their median. Many of the published ones are only upper bounds, and one is disputed. On the old cases, which are no test of the changes, it grew the metal in 19 of the 24 that did (RPBE in 4, and rev-vdW-DF2 in 2 if every adsorbate crowds every other), and wrongly in 3 of the 11 that didn't. It was off by 78 K (16%; +58 K) in 18 lowest reported temperatures of growth, against 47 K for guessing, and by 267 K (50%; +255 K) in 8 of decomposition, or 126 K (24%; +37 K) with graphite, against 86 K. Temperatures outside 50 to 650 °C count as those ends, and without graphite 9 of the 15 precursors didn't decompose below 650 °C. Most of the processes that grew the metal burn the ligands of Ru, Rh or Ir, and none confirms the model's growth from a chloride, or of a silicide or an aluminide. The model also missed our pass mark on published processes for Co, Cu, Ni, Pt, W and four nitrides, with no silicide or aluminide among them. They were listed beforehand, but the model was then changed after runs on closely related cycles, and a few weren't calculated. In rev-vdW-DF2 it grew the metal in 13 of 15 that did (7 if every adsorbate crowds every other, and 4 in RPBE), though two of those were only a Cu precursor's own decomposition. The count stayed at 13 until more of nitrogen's steps were added, which made it 14, but that came after these results had been seen, so the gain is no test. It grew the metal in just 2 of 12 more that had been set aside as poorer tests. It grew a conducting nitride in 2 of 10 that did, and only from 450 °C. Of 28 that gave an oxide, another nitride or nothing, it wrongly grew the conductor in 11 (4 with that crowding), and nothing in 14. With O₂ or O₃ as the only co-reactant, all 12 processes of Co, Cu, Ni and W really gave oxides, but it gave the metal in 7. It was off by a mean 122 K (23% of the absolute temperature; +89 K with its sign) in 11 lowest reported temperatures of growth, most of all on the nitrides, against 79 K for guessing their median. In 11 temperatures of decomposition, many only bounds and none on Cu or Ni, it was off by 264 K (51%; +264 K), or 135 K (26%; +84 K) with graphite, against 66 K. Those figures count as 650 °C the 2 that didn't grow below that, and the 7 that didn't decompose (1 with graphite)."], "members": [{"member": "(CH3)2NNH2", "note": "For this halide the functionals may err downhill. rev-vdW-DF2's enthalpy of 1/4 [CuI]4(g) → Cu(s) + 1/2 I2(g) at 25 °C is 0.16 eV, 62% under ωB97M-V's 0.42 (which uses the metal's measured sublimation), and optB88-vdW's is near it. So their growth, above all by the precursor alone, may be false or begin too cold. The model doesn't let it, so any growth there may be false.", "rev-vdW-DF2": 573.0, "r²SCAN+rVV10": 648.0, "optB88-vdW": 573.0, "RPBE": 548.0}, {"member": "(CH3)3CNH2", "note": "For this halide the functionals may err downhill. rev-vdW-DF2's enthalpy of 1/4 [CuI]4(g) → Cu(s) + 1/2 I2(g) at 25 °C is 0.16 eV, 62% under ωB97M-V's 0.42 (which uses the metal's measured sublimation), and optB88-vdW's is near it. So their growth, above all by the precursor alone, may be false or begin too cold. The model doesn't let it, so any growth there may be false.", "rev-vdW-DF2": 573.0, "r²SCAN+rVV10": 648.0, "optB88-vdW": 573.0, "RPBE": 548.0}, {"member": "Al(CH3)3", "note": "Perhaps lower in r²SCAN+rVV10. With shared crowding, 573 K. The model keeps such atoms on top, for another dose to remove, so a real film may be less pure, or that solid. For this halide the functionals may err downhill. rev-vdW-DF2's enthalpy of 1/4 [CuI]4(g) → Cu(s) + 1/2 I2(g) at 25 °C is 0.16 eV, 62% under ωB97M-V's 0.42 (which uses the metal's measured sublimation), and optB88-vdW's is near it. So their growth, above all by the precursor alone, may be false or begin too cold. The model doesn't let it, so any growth there may be false. It may be saturated, since one layer of Al can reduce about 70 of a monohalide.", "rev-vdW-DF2": 373.0, "r²SCAN+rVV10": 323.0, "optB88-vdW": 373.0, "RPBE": 548.0}, {"member": "AlH3(N(CH3)3)", "note": "None up to 923 K in rev-vdW-DF2, r²SCAN+rVV10, optB88-vdW and RPBE. With shared crowding, 673 K. For this halide the functionals may err downhill. rev-vdW-DF2's enthalpy of 1/4 [CuI]4(g) → Cu(s) + 1/2 I2(g) at 25 °C is 0.16 eV, 62% under ωB97M-V's 0.42 (which uses the metal's measured sublimation), and optB88-vdW's is near it. So their growth, above all by the precursor alone, may be false or begin too cold. That rate is an upper bound, and the pressure can be several powers of ten off, so any etching, onset or end of growth there is unsure. The model doesn't let it, so any growth there may be false."}, {"member": "B2H6", "note": "None up to 923 K in r²SCAN+rVV10. With shared crowding, 373 K. The cycles already deposit from 323 K in rev-vdW-DF2 (solid B) and 373 K in r²SCAN+rVV10 (solid B), and only the favouring of that solid keeps this from counting. How much of it would form wasn't calculated. For this halide the functionals may err downhill. rev-vdW-DF2's enthalpy of 1/4 [CuI]4(g) → Cu(s) + 1/2 I2(g) at 25 °C is 0.16 eV, 62% under ωB97M-V's 0.42 (which uses the metal's measured sublimation), and optB88-vdW's is near it. So their growth, above all by the precursor alone, may be false or begin too cold. The model doesn't let it, so any growth there may be false. Such swings need the model's uniform layer, and may not be real.", "rev-vdW-DF2": 873.0, "optB88-vdW": 348.0, "RPBE": 373.0}, {"member": "CH3CH(CH3)OH", "note": "For this halide the functionals may err downhill. rev-vdW-DF2's enthalpy of 1/4 [CuI]4(g) → Cu(s) + 1/2 I2(g) at 25 °C is 0.16 eV, 62% under ωB97M-V's 0.42 (which uses the metal's measured sublimation), and optB88-vdW's is near it. So their growth, above all by the precursor alone, may be false or begin too cold. The model doesn't let it, so any growth there may be false.", "rev-vdW-DF2": 573.0, "r²SCAN+rVV10": 648.0, "optB88-vdW": 573.0, "RPBE": 548.0}, {"member": "CH3CH2I and then H2", "note": "With shared crowding, 573 K. For this halide the functionals may err downhill. rev-vdW-DF2's enthalpy of 1/4 [CuI]4(g) → Cu(s) + 1/2 I2(g) at 25 °C is 0.16 eV, 62% under ωB97M-V's 0.42 (which uses the metal's measured sublimation), and optB88-vdW's is near it. So their growth, above all by the precursor alone, may be false or begin too cold. The model doesn't let it, so any growth there may be false.", "rev-vdW-DF2": 548.0, "r²SCAN+rVV10": 598.0, "optB88-vdW": 548.0, "RPBE": 548.0}, {"member": "CH3CH2OH", "note": "For this halide the functionals may err downhill. rev-vdW-DF2's enthalpy of 1/4 [CuI]4(g) → Cu(s) + 1/2 I2(g) at 25 °C is 0.16 eV, 62% under ωB97M-V's 0.42 (which uses the metal's measured sublimation), and optB88-vdW's is near it. So their growth, above all by the precursor alone, may be false or begin too cold. The model doesn't let it, so any growth there may be false.", "rev-vdW-DF2": 573.0, "r²SCAN+rVV10": 648.0, "optB88-vdW": 573.0, "RPBE": 548.0}, {"member": "H2", "note": "With shared crowding, 573 K. For this halide the functionals may err downhill. rev-vdW-DF2's enthalpy of 1/4 [CuI]4(g) → Cu(s) + 1/2 I2(g) at 25 °C is 0.16 eV, 62% under ωB97M-V's 0.42 (which uses the metal's measured sublimation), and optB88-vdW's is near it. So their growth, above all by the precursor alone, may be false or begin too cold. The model doesn't let it, so any growth there may be false.", "rev-vdW-DF2": 548.0, "r²SCAN+rVV10": 598.0, "optB88-vdW": 548.0, "RPBE": 548.0}, {"member": "H2O", "note": "For this halide the functionals may err downhill. rev-vdW-DF2's enthalpy of 1/4 [CuI]4(g) → Cu(s) + 1/2 I2(g) at 25 °C is 0.16 eV, 62% under ωB97M-V's 0.42 (which uses the metal's measured sublimation), and optB88-vdW's is near it. So their growth, above all by the precursor alone, may be false or begin too cold. The model doesn't let it, so any growth there may be false.", "rev-vdW-DF2": 573.0, "r²SCAN+rVV10": 648.0, "optB88-vdW": 573.0, "RPBE": 548.0}, {"member": "HCHO", "note": "For this halide the functionals may err downhill. rev-vdW-DF2's enthalpy of 1/4 [CuI]4(g) → Cu(s) + 1/2 I2(g) at 25 °C is 0.16 eV, 62% under ωB97M-V's 0.42 (which uses the metal's measured sublimation), and optB88-vdW's is near it. So their growth, above all by the precursor alone, may be false or begin too cold. The model doesn't let it, so any growth there may be false.", "rev-vdW-DF2": 573.0, "r²SCAN+rVV10": 648.0, "optB88-vdW": 573.0, "RPBE": 548.0}, {"member": "HCOOH", "note": "For this halide the functionals may err downhill. rev-vdW-DF2's enthalpy of 1/4 [CuI]4(g) → Cu(s) + 1/2 I2(g) at 25 °C is 0.16 eV, 62% under ωB97M-V's 0.42 (which uses the metal's measured sublimation), and optB88-vdW's is near it. So their growth, above all by the precursor alone, may be false or begin too cold. The model doesn't let it, so any growth there may be false.", "rev-vdW-DF2": 573.0, "r²SCAN+rVV10": 648.0, "optB88-vdW": 573.0, "RPBE": 548.0}, {"member": "HI and then H2", "note": "None up to 923 K in RPBE. With shared crowding, 573 K. For this halide the functionals may err downhill. rev-vdW-DF2's enthalpy of 1/4 [CuI]4(g) → Cu(s) + 1/2 I2(g) at 25 °C is 0.16 eV, 62% under ωB97M-V's 0.42 (which uses the metal's measured sublimation), and optB88-vdW's is near it. So their growth, above all by the precursor alone, may be false or begin too cold. The model doesn't let it, so any growth there may be false.", "rev-vdW-DF2": 548.0, "r²SCAN+rVV10": 598.0, "optB88-vdW": 548.0}, {"member": "N2H4", "note": "The cycles already deposit from 573 K in optB88-vdW (solid Cu3N), and only the favouring of that solid keeps this from counting. How much of it would form wasn't calculated. The model keeps such atoms on top, for another dose to remove, so a real film may be less pure, or that solid. For this halide the functionals may err downhill. rev-vdW-DF2's enthalpy of 1/4 [CuI]4(g) → Cu(s) + 1/2 I2(g) at 25 °C is 0.16 eV, 62% under ωB97M-V's 0.42 (which uses the metal's measured sublimation), and optB88-vdW's is near it. So their growth, above all by the precursor alone, may be false or begin too cold. The model doesn't let it, so any growth there may be false. Near or below the simulated amounts of NH* and N*, DFT's layers rebuild the face or react, so their saturation is unsure, and a real face may go on reacting.", "rev-vdW-DF2": 573.0, "r²SCAN+rVV10": 648.0, "optB88-vdW": 598.0, "RPBE": 548.0}, {"member": "NH3", "note": "For this halide the functionals may err downhill. rev-vdW-DF2's enthalpy of 1/4 [CuI]4(g) → Cu(s) + 1/2 I2(g) at 25 °C is 0.16 eV, 62% under ωB97M-V's 0.42 (which uses the metal's measured sublimation), and optB88-vdW's is near it. So their growth, above all by the precursor alone, may be false or begin too cold. The model doesn't let it, so any growth there may be false.", "rev-vdW-DF2": 573.0, "r²SCAN+rVV10": 648.0, "optB88-vdW": 573.0, "RPBE": 548.0}, {"member": "NH3 and then H2", "note": "With shared crowding, 573 K. For this halide the functionals may err downhill. rev-vdW-DF2's enthalpy of 1/4 [CuI]4(g) → Cu(s) + 1/2 I2(g) at 25 °C is 0.16 eV, 62% under ωB97M-V's 0.42 (which uses the metal's measured sublimation), and optB88-vdW's is near it. So their growth, above all by the precursor alone, may be false or begin too cold. The model doesn't let it, so any growth there may be false.", "rev-vdW-DF2": 548.0, "r²SCAN+rVV10": 598.0, "optB88-vdW": 548.0, "RPBE": 548.0}, {"member": "O2", "note": "The cycles already deposit from 648 K in rev-vdW-DF2 (solid CuO), 698 K in r²SCAN+rVV10 (solid CuO), 648 K in optB88-vdW (solid CuO) and 573 K in RPBE (solid Cu2O), and only the favouring of that solid keeps this from counting. How much of it would form wasn't calculated. With O2 or O3 alone, all 12 checked published processes of Co, Cu, Ni and W gave oxides, which can't grow in these cycles, so the growth of metallic Cu is probably false. For this halide the functionals may err downhill. rev-vdW-DF2's enthalpy of 1/4 [CuI]4(g) → Cu(s) + 1/2 I2(g) at 25 °C is 0.16 eV, 62% under ωB97M-V's 0.42 (which uses the metal's measured sublimation), and optB88-vdW's is near it. So their growth, above all by the precursor alone, may be false or begin too cold. The model doesn't let it, so any growth there may be false. Near or below the simulated amounts of O*, DFT's layers rebuild the face or react, so their saturation is unsure, and a real face may go on reacting.", "rev-vdW-DF2": 848.0, "r²SCAN+rVV10": 898.0, "optB88-vdW": 873.0, "RPBE": 748.0}, {"member": "O2 and then H2", "note": "With shared crowding, 648 K. The cycles already deposit from 398 K in rev-vdW-DF2 (solid Cu2O) and 473 K in optB88-vdW (solid Cu2O), and only the favouring of that solid keeps this from counting. How much of it would form wasn't calculated. The model keeps such atoms on top, for another dose to remove, so a real film may be less pure, or that solid. For this halide the functionals may err downhill. rev-vdW-DF2's enthalpy of 1/4 [CuI]4(g) → Cu(s) + 1/2 I2(g) at 25 °C is 0.16 eV, 62% under ωB97M-V's 0.42 (which uses the metal's measured sublimation), and optB88-vdW's is near it. So their growth, above all by the precursor alone, may be false or begin too cold. The model doesn't let it, so any growth there may be false. Near or below the simulated amounts of O*, DFT's layers rebuild the face or react, so their saturation is unsure, and a real face may go on reacting.", "rev-vdW-DF2": 423.0, "r²SCAN+rVV10": 473.0, "optB88-vdW": 498.0, "RPBE": 548.0}, {"member": "O2 and then NH3", "note": "With shared crowding, 398 K. The cycles already deposit from 373 K in rev-vdW-DF2 (solid Cu3N), 473 K in r²SCAN+rVV10 (solid Cu3N), 373 K in optB88-vdW (solid Cu3N) and 523 K in RPBE (solid Cu3N), and only the favouring of that solid keeps this from counting. How much of it would form wasn't calculated. The model keeps such atoms on top, for another dose to remove, so a real film may be less pure, or that solid. For this halide the functionals may err downhill. rev-vdW-DF2's enthalpy of 1/4 [CuI]4(g) → Cu(s) + 1/2 I2(g) at 25 °C is 0.16 eV, 62% under ωB97M-V's 0.42 (which uses the metal's measured sublimation), and optB88-vdW's is near it. So their growth, above all by the precursor alone, may be false or begin too cold. The model doesn't let it, so any growth there may be false. Near or below the simulated amounts of NH*, N* and O*, DFT's layers rebuild the face or react, so their saturation is unsure, and a real face may go on reacting.", "rev-vdW-DF2": 473.0, "r²SCAN+rVV10": 498.0, "optB88-vdW": 523.0, "RPBE": 573.0}, {"member": "Si2H6", "note": "With shared crowding, 748 K. The cycles already deposit from 423 K in rev-vdW-DF2 (solid Cu15Si4), 498 K in r²SCAN+rVV10 (solid Cu15Si4), 398 K in optB88-vdW (solid Si) and 523 K in RPBE (solid Cu15Si4), and only the favouring of that solid keeps this from counting. How much of it would form wasn't calculated. For this halide the functionals may err downhill. rev-vdW-DF2's enthalpy of 1/4 [CuI]4(g) → Cu(s) + 1/2 I2(g) at 25 °C is 0.16 eV, 62% under ωB97M-V's 0.42 (which uses the metal's measured sublimation), and optB88-vdW's is near it. So their growth, above all by the precursor alone, may be false or begin too cold. The model doesn't let it, so any growth there may be false.", "rev-vdW-DF2": 723.0, "r²SCAN+rVV10": 923.0, "optB88-vdW": 573.0, "RPBE": 673.0}, {"member": "SiH(CH3)3", "note": "With shared crowding, 573 K. The cycles already deposit from 523 K in r²SCAN+rVV10 (solid C), and only the favouring of that solid keeps this from counting. How much of it would form wasn't calculated. At 225 °C rev-vdW-DF2 favours solid C after SiH(CH3)3, by 1.21 eV an atom. The model keeps such atoms on top, for another dose to remove, so a real film may be less pure, or that solid. For this halide the functionals may err downhill. rev-vdW-DF2's enthalpy of 1/4 [CuI]4(g) → Cu(s) + 1/2 I2(g) at 25 °C is 0.16 eV, 62% under ωB97M-V's 0.42 (which uses the metal's measured sublimation), and optB88-vdW's is near it. So their growth, above all by the precursor alone, may be false or begin too cold. The model doesn't let it, so any growth there may be false.", "rev-vdW-DF2": 373.0, "r²SCAN+rVV10": 923.0, "optB88-vdW": 348.0, "RPBE": 548.0}, {"member": "SiH4", "note": "With shared crowding, 748 K. The cycles already deposit from 398 K in rev-vdW-DF2 (solid Si), 473 K in r²SCAN+rVV10 (solid Cu15Si4), 373 K in optB88-vdW (solid Si) and 523 K in RPBE (solid Cu15Si4), and only the favouring of that solid keeps this from counting. How much of it would form wasn't calculated. For this halide the functionals may err downhill. rev-vdW-DF2's enthalpy of 1/4 [CuI]4(g) → Cu(s) + 1/2 I2(g) at 25 °C is 0.16 eV, 62% under ωB97M-V's 0.42 (which uses the metal's measured sublimation), and optB88-vdW's is near it. So their growth, above all by the precursor alone, may be false or begin too cold. The model doesn't let it, so any growth there may be false.", "rev-vdW-DF2": 723.0, "r²SCAN+rVV10": 923.0, "optB88-vdW": 573.0, "RPBE": 673.0}, {"member": "Zn(C2H5)2", "note": "Perhaps lower in rev-vdW-DF2, r²SCAN+rVV10, optB88-vdW and RPBE. With shared crowding, 348 K. The model keeps such atoms on top, for another dose to remove, so a real film may be less pure, or that solid. For this halide the functionals may err downhill. rev-vdW-DF2's enthalpy of 1/4 [CuI]4(g) → Cu(s) + 1/2 I2(g) at 25 °C is 0.16 eV, 62% under ωB97M-V's 0.42 (which uses the metal's measured sublimation), and optB88-vdW's is near it. So their growth, above all by the precursor alone, may be false or begin too cold. That rate is an upper bound, and the pressure can be several powers of ten off, so any etching, onset or end of growth there is unsure. The model doesn't let it, so any growth there may be false. It may be saturated, since one layer of Zn can reduce about 45 of a monohalide. Only thresholds tell the two apart, so it may still rise in step with the dose.", "rev-vdW-DF2": 323.0, "r²SCAN+rVV10": 323.0, "optB88-vdW": 323.0, "RPBE": 323.0}, {"member": "chd", "note": "For this halide the functionals may err downhill. rev-vdW-DF2's enthalpy of 1/4 [CuI]4(g) → Cu(s) + 1/2 I2(g) at 25 °C is 0.16 eV, 62% under ωB97M-V's 0.42 (which uses the metal's measured sublimation), and optB88-vdW's is near it. So their growth, above all by the precursor alone, may be false or begin too cold. The model doesn't let it, so any growth there may be false.", "rev-vdW-DF2": 573.0, "r²SCAN+rVV10": 648.0, "optB88-vdW": 573.0, "RPBE": 548.0}], "agreement": {"all methods but RPBE": {"on_each_member's_sign": {"agree": 23, "disagree": 0}, "on_each_pair's_order": {"agree": 82, "disagree": 34, "too_close_to_tell": 137}}, "all methods": {"on_each_member's_sign": {"agree": 23, "disagree": 0}, "on_each_pair's_order": {"agree": 44, "disagree": 36, "too_close_to_tell": 173}}, "optB88-vdW against rev-vdW-DF2": {"on_each_member's_sign": {"agree": 23, "disagree": 0}, "on_each_pair's_order": {"agree": 104, "disagree": 18, "too_close_to_tell": 131}, "mean_difference": -29.3, "mean_absolute_difference_as_percent_of_the_mean_size": 7.9, "mean_absolute_difference_in_changes_between_members_as_percent_of_their_mean_size": 60.4}, "r²SCAN+rVV10 against rev-vdW-DF2": {"on_each_member's_sign": {"agree": 22, "disagree": 0}, "on_each_pair's_order": {"agree": 115, "disagree": 16}, "mean_difference": 89.8, "mean_absolute_difference_as_percent_of_the_mean_size": 17.0, "mean_absolute_difference_in_changes_between_members_as_percent_of_their_mean_size": 74.6}, "RPBE against rev-vdW-DF2": {"on_each_member's_sign": {"agree": 22, "disagree": 0}, "on_each_pair's_order": {"agree": 74, "disagree": 19, "too_close_to_tell": 138}, "mean_difference": -17.0, "mean_absolute_difference_as_percent_of_the_mean_size": 12.2, "mean_absolute_difference_in_changes_between_members_as_percent_of_their_mean_size": 77.7}}}, {"quantity": "the width of the film's window of self-limited growth up to 400 °C, in K (25 for each temperature in it)", "methods_and_checks": ["Our own mean-field simulations of thermal ALD on one face of the film, every 25 °C from 50 to 650 °C, with rate constants from plane-wave DFT: rev-vdW-DF2's structures and vibrations, and each functional's single points. The model has only the film's own surface and buries free carbon only where a quantity says so, so it can miss the decomposition that ends a real window. It assumes that by-products never return, so that an uphill cycle can run, that a dose of Si or B limits itself, and that just one layer of a compound film can react in a cycle, and mixes freely. It also assumes that H and a co-reactant's own species don't crowd the precursor's, though in DFT's layers they do. Many windows rest on that, so a note gives rev-vdW-DF2's value with shared crowding where it differs. Each cycle has its own list of steps, whose choice can change a carbon-bearing precursor's growth hundreds of times, and decide whether there is any. A full layer can jam, since a step's products need their whole size in it, which can give a false lack of growth. Growth counts as the film's where it's near its composition, the precursor doesn't go on depositing with its residues, and no one foreign solid stays favoured, with over one atom a nm² of its foreign elements on the face, through all the doses (in unlimited growth, the precursor's) of the last cycle, or of most of the last ones where they swing. One usually is after some dose, so a real film may be impure. Growth doesn't count as self-limited where a longer dose of the precursor, or of a co-reactant with Al or Zn, was found to raise the deposit steeply, to several layers. All four functionals put every checked deposition from a halide, a carbonyl or RuO4 too far uphill, by about half of its enthalpy's mean size, so a lack of growth, or etching, may be false even where they agree. This model missed our pass mark against published processes (70% of each outcome right, and temperatures within 50 K, better than guessing their median and 75% in order). So did an earlier version, whose cases guided its changes. It ran at its own doses, on flat faces, and is fitted to no case, but wasn't built blind to any. Growth counted, self-limited or not, at any temperature that the paper tried, unless one foreign solid stayed favoured. The figures are rev-vdW-DF2's. Its new cases are too few for a pass. Of 6 processes that grew the metal, it grew it in 3, but all of those are just old cases with one more dose. In 6 that grew an oxide or a nitride, it grew no metal, but nothing else either. For 7 precursors, its temperatures of decomposition were a mean 219 K from the published ones (42% of the absolute temperature; +162 K with its sign), or 120 K (23%; +40 K) if their carbon can become graphite, against 85 K for guessing their median. Many of the published ones are only upper bounds, and one is disputed. On the old cases, which are no test of the changes, it grew the metal in 19 of the 24 that did (RPBE in 4, and rev-vdW-DF2 in 2 if every adsorbate crowds every other), and wrongly in 3 of the 11 that didn't. It was off by 78 K (16%; +58 K) in 18 lowest reported temperatures of growth, against 47 K for guessing, and by 267 K (50%; +255 K) in 8 of decomposition, or 126 K (24%; +37 K) with graphite, against 86 K. Temperatures outside 50 to 650 °C count as those ends, and without graphite 9 of the 15 precursors didn't decompose below 650 °C. Most of the processes that grew the metal burn the ligands of Ru, Rh or Ir, and none confirms the model's growth from a chloride, or of a silicide or an aluminide. The model also missed our pass mark on published processes for Co, Cu, Ni, Pt, W and four nitrides, with no silicide or aluminide among them. They were listed beforehand, but the model was then changed after runs on closely related cycles, and a few weren't calculated. In rev-vdW-DF2 it grew the metal in 13 of 15 that did (7 if every adsorbate crowds every other, and 4 in RPBE), though two of those were only a Cu precursor's own decomposition. The count stayed at 13 until more of nitrogen's steps were added, which made it 14, but that came after these results had been seen, so the gain is no test. It grew the metal in just 2 of 12 more that had been set aside as poorer tests. It grew a conducting nitride in 2 of 10 that did, and only from 450 °C. Of 28 that gave an oxide, another nitride or nothing, it wrongly grew the conductor in 11 (4 with that crowding), and nothing in 14. With O₂ or O₃ as the only co-reactant, all 12 processes of Co, Cu, Ni and W really gave oxides, but it gave the metal in 7. It was off by a mean 122 K (23% of the absolute temperature; +89 K with its sign) in 11 lowest reported temperatures of growth, most of all on the nitrides, against 79 K for guessing their median. In 11 temperatures of decomposition, many only bounds and none on Cu or Ni, it was off by 264 K (51%; +264 K), or 135 K (26%; +84 K) with graphite, against 66 K. Those figures count as 650 °C the 2 that didn't grow below that, and the 7 that didn't decompose (1 with graphite)."], "members": [{"member": "(CH3)2NNH2", "note": "For this halide the functionals may err downhill. rev-vdW-DF2's enthalpy of 1/4 [CuI]4(g) → Cu(s) + 1/2 I2(g) at 25 °C is 0.16 eV, 62% under ωB97M-V's 0.42 (which uses the metal's measured sublimation), and optB88-vdW's is near it. So their growth, above all by the precursor alone, may be false or begin too cold. The model doesn't let it, so any growth there may be false.", "rev-vdW-DF2": 0.0, "r²SCAN+rVV10": 0.0, "optB88-vdW": 0.0, "RPBE": 0.0}, {"member": "(CH3)3CNH2", "note": "For this halide the functionals may err downhill. rev-vdW-DF2's enthalpy of 1/4 [CuI]4(g) → Cu(s) + 1/2 I2(g) at 25 °C is 0.16 eV, 62% under ωB97M-V's 0.42 (which uses the metal's measured sublimation), and optB88-vdW's is near it. So their growth, above all by the precursor alone, may be false or begin too cold. The model doesn't let it, so any growth there may be false.", "rev-vdW-DF2": 0.0, "r²SCAN+rVV10": 0.0, "optB88-vdW": 0.0, "RPBE": 0.0}, {"member": "Al(CH3)3", "note": "With shared crowding, 50 K. The model keeps such atoms on top, for another dose to remove, so a real film may be less pure, or that solid. For this halide the functionals may err downhill. rev-vdW-DF2's enthalpy of 1/4 [CuI]4(g) → Cu(s) + 1/2 I2(g) at 25 °C is 0.16 eV, 62% under ωB97M-V's 0.42 (which uses the metal's measured sublimation), and optB88-vdW's is near it. So their growth, above all by the precursor alone, may be false or begin too cold. The model doesn't let it, so any growth there may be false. It may be saturated, since one layer of Al can reduce about 70 of a monohalide.", "RPBE": 0.0}, {"member": "AlH3(N(CH3)3)", "note": "For this halide the functionals may err downhill. rev-vdW-DF2's enthalpy of 1/4 [CuI]4(g) → Cu(s) + 1/2 I2(g) at 25 °C is 0.16 eV, 62% under ωB97M-V's 0.42 (which uses the metal's measured sublimation), and optB88-vdW's is near it. So their growth, above all by the precursor alone, may be false or begin too cold. That rate is an upper bound, and the pressure can be several powers of ten off, so any etching, onset or end of growth there is unsure. The model doesn't let it, so any growth there may be false.", "rev-vdW-DF2": 0.0, "r²SCAN+rVV10": 0.0, "optB88-vdW": 0.0, "RPBE": 0.0}, {"member": "B2H6", "note": "With shared crowding, 75 K. For this halide the functionals may err downhill. rev-vdW-DF2's enthalpy of 1/4 [CuI]4(g) → Cu(s) + 1/2 I2(g) at 25 °C is 0.16 eV, 62% under ωB97M-V's 0.42 (which uses the metal's measured sublimation), and optB88-vdW's is near it. So their growth, above all by the precursor alone, may be false or begin too cold. The model doesn't let it, so any growth there may be false. Such swings need the model's uniform layer, and may not be real.", "rev-vdW-DF2": 0.0, "r²SCAN+rVV10": 0.0}, {"member": "CH3CH(CH3)OH", "note": "For this halide the functionals may err downhill. rev-vdW-DF2's enthalpy of 1/4 [CuI]4(g) → Cu(s) + 1/2 I2(g) at 25 °C is 0.16 eV, 62% under ωB97M-V's 0.42 (which uses the metal's measured sublimation), and optB88-vdW's is near it. So their growth, above all by the precursor alone, may be false or begin too cold. The model doesn't let it, so any growth there may be false.", "rev-vdW-DF2": 0.0, "r²SCAN+rVV10": 0.0, "optB88-vdW": 0.0, "RPBE": 0.0}, {"member": "CH3CH2I and then H2", "note": "With shared crowding, 0 K. For this halide the functionals may err downhill. rev-vdW-DF2's enthalpy of 1/4 [CuI]4(g) → Cu(s) + 1/2 I2(g) at 25 °C is 0.16 eV, 62% under ωB97M-V's 0.42 (which uses the metal's measured sublimation), and optB88-vdW's is near it. So their growth, above all by the precursor alone, may be false or begin too cold. The model doesn't let it, so any growth there may be false.", "RPBE": 0.0}, {"member": "CH3CH2OH", "note": "For this halide the functionals may err downhill. rev-vdW-DF2's enthalpy of 1/4 [CuI]4(g) → Cu(s) + 1/2 I2(g) at 25 °C is 0.16 eV, 62% under ωB97M-V's 0.42 (which uses the metal's measured sublimation), and optB88-vdW's is near it. So their growth, above all by the precursor alone, may be false or begin too cold. The model doesn't let it, so any growth there may be false.", "rev-vdW-DF2": 0.0, "r²SCAN+rVV10": 0.0, "optB88-vdW": 0.0, "RPBE": 0.0}, {"member": "H2", "note": "With shared crowding, 0 K. For this halide the functionals may err downhill. rev-vdW-DF2's enthalpy of 1/4 [CuI]4(g) → Cu(s) + 1/2 I2(g) at 25 °C is 0.16 eV, 62% under ωB97M-V's 0.42 (which uses the metal's measured sublimation), and optB88-vdW's is near it. So their growth, above all by the precursor alone, may be false or begin too cold. The model doesn't let it, so any growth there may be false.", "RPBE": 0.0}, {"member": "H2O", "note": "For this halide the functionals may err downhill. rev-vdW-DF2's enthalpy of 1/4 [CuI]4(g) → Cu(s) + 1/2 I2(g) at 25 °C is 0.16 eV, 62% under ωB97M-V's 0.42 (which uses the metal's measured sublimation), and optB88-vdW's is near it. So their growth, above all by the precursor alone, may be false or begin too cold. The model doesn't let it, so any growth there may be false.", "rev-vdW-DF2": 0.0, "r²SCAN+rVV10": 0.0, "optB88-vdW": 0.0, "RPBE": 0.0}, {"member": "HCHO", "note": "For this halide the functionals may err downhill. rev-vdW-DF2's enthalpy of 1/4 [CuI]4(g) → Cu(s) + 1/2 I2(g) at 25 °C is 0.16 eV, 62% under ωB97M-V's 0.42 (which uses the metal's measured sublimation), and optB88-vdW's is near it. So their growth, above all by the precursor alone, may be false or begin too cold. The model doesn't let it, so any growth there may be false.", "rev-vdW-DF2": 0.0, "r²SCAN+rVV10": 0.0, "optB88-vdW": 0.0, "RPBE": 0.0}, {"member": "HCOOH", "note": "For this halide the functionals may err downhill. rev-vdW-DF2's enthalpy of 1/4 [CuI]4(g) → Cu(s) + 1/2 I2(g) at 25 °C is 0.16 eV, 62% under ωB97M-V's 0.42 (which uses the metal's measured sublimation), and optB88-vdW's is near it. So their growth, above all by the precursor alone, may be false or begin too cold. The model doesn't let it, so any growth there may be false.", "rev-vdW-DF2": 0.0, "r²SCAN+rVV10": 0.0, "optB88-vdW": 0.0, "RPBE": 0.0}, {"member": "HI and then H2", "note": "With shared crowding, 0 K. For this halide the functionals may err downhill. rev-vdW-DF2's enthalpy of 1/4 [CuI]4(g) → Cu(s) + 1/2 I2(g) at 25 °C is 0.16 eV, 62% under ωB97M-V's 0.42 (which uses the metal's measured sublimation), and optB88-vdW's is near it. So their growth, above all by the precursor alone, may be false or begin too cold. The model doesn't let it, so any growth there may be false.", "RPBE": 0.0}, {"member": "N2H4", "note": "For this halide the functionals may err downhill. rev-vdW-DF2's enthalpy of 1/4 [CuI]4(g) → Cu(s) + 1/2 I2(g) at 25 °C is 0.16 eV, 62% under ωB97M-V's 0.42 (which uses the metal's measured sublimation), and optB88-vdW's is near it. So their growth, above all by the precursor alone, may be false or begin too cold. The model doesn't let it, so any growth there may be false. Near or below the simulated amounts of NH* and N*, DFT's layers rebuild the face or react, so their saturation is unsure, and a real face may go on reacting.", "rev-vdW-DF2": 0.0, "r²SCAN+rVV10": 0.0, "optB88-vdW": 0.0, "RPBE": 0.0}, {"member": "NH3", "note": "For this halide the functionals may err downhill. rev-vdW-DF2's enthalpy of 1/4 [CuI]4(g) → Cu(s) + 1/2 I2(g) at 25 °C is 0.16 eV, 62% under ωB97M-V's 0.42 (which uses the metal's measured sublimation), and optB88-vdW's is near it. So their growth, above all by the precursor alone, may be false or begin too cold. The model doesn't let it, so any growth there may be false.", "rev-vdW-DF2": 0.0, "r²SCAN+rVV10": 0.0, "optB88-vdW": 0.0, "RPBE": 0.0}, {"member": "NH3 and then H2", "note": "With shared crowding, 0 K. For this halide the functionals may err downhill. rev-vdW-DF2's enthalpy of 1/4 [CuI]4(g) → Cu(s) + 1/2 I2(g) at 25 °C is 0.16 eV, 62% under ωB97M-V's 0.42 (which uses the metal's measured sublimation), and optB88-vdW's is near it. So their growth, above all by the precursor alone, may be false or begin too cold. The model doesn't let it, so any growth there may be false.", "RPBE": 0.0}, {"member": "O2", "note": "With O2 or O3 alone, all 12 checked published processes of Co, Cu, Ni and W gave oxides, which can't grow in these cycles, so the growth of metallic Cu is probably false. For this halide the functionals may err downhill. rev-vdW-DF2's enthalpy of 1/4 [CuI]4(g) → Cu(s) + 1/2 I2(g) at 25 °C is 0.16 eV, 62% under ωB97M-V's 0.42 (which uses the metal's measured sublimation), and optB88-vdW's is near it. So their growth, above all by the precursor alone, may be false or begin too cold. The model doesn't let it, so any growth there may be false. Near or below the simulated amounts of O*, DFT's layers rebuild the face or react, so their saturation is unsure, and a real face may go on reacting.", "rev-vdW-DF2": 0.0, "r²SCAN+rVV10": 0.0, "optB88-vdW": 0.0, "RPBE": 0.0}, {"member": "O2 and then H2", "note": "With shared crowding, 25 K. The model keeps such atoms on top, for another dose to remove, so a real film may be less pure, or that solid. For this halide the functionals may err downhill. rev-vdW-DF2's enthalpy of 1/4 [CuI]4(g) → Cu(s) + 1/2 I2(g) at 25 °C is 0.16 eV, 62% under ωB97M-V's 0.42 (which uses the metal's measured sublimation), and optB88-vdW's is near it. So their growth, above all by the precursor alone, may be false or begin too cold. The model doesn't let it, so any growth there may be false. Near or below the simulated amounts of O*, DFT's layers rebuild the face or react, so their saturation is unsure, and a real face may go on reacting.", "r²SCAN+rVV10": 225.0, "RPBE": 0.0}, {"member": "O2 and then NH3", "note": "The model keeps such atoms on top, for another dose to remove, so a real film may be less pure, or that solid. For this halide the functionals may err downhill. rev-vdW-DF2's enthalpy of 1/4 [CuI]4(g) → Cu(s) + 1/2 I2(g) at 25 °C is 0.16 eV, 62% under ωB97M-V's 0.42 (which uses the metal's measured sublimation), and optB88-vdW's is near it. So their growth, above all by the precursor alone, may be false or begin too cold. The model doesn't let it, so any growth there may be false. Near or below the simulated amounts of NH*, N* and O*, DFT's layers rebuild the face or react, so their saturation is unsure, and a real face may go on reacting."}, {"member": "Si2H6", "note": "For this halide the functionals may err downhill. rev-vdW-DF2's enthalpy of 1/4 [CuI]4(g) → Cu(s) + 1/2 I2(g) at 25 °C is 0.16 eV, 62% under ωB97M-V's 0.42 (which uses the metal's measured sublimation), and optB88-vdW's is near it. So their growth, above all by the precursor alone, may be false or begin too cold. The model doesn't let it, so any growth there may be false.", "rev-vdW-DF2": 0.0, "r²SCAN+rVV10": 0.0, "RPBE": 0.0}, {"member": "SiH(CH3)3", "note": "With shared crowding, 0 K. At 225 °C rev-vdW-DF2 favours solid C after SiH(CH3)3, by 1.21 eV an atom. The model keeps such atoms on top, for another dose to remove, so a real film may be less pure, or that solid. For this halide the functionals may err downhill. rev-vdW-DF2's enthalpy of 1/4 [CuI]4(g) → Cu(s) + 1/2 I2(g) at 25 °C is 0.16 eV, 62% under ωB97M-V's 0.42 (which uses the metal's measured sublimation), and optB88-vdW's is near it. So their growth, above all by the precursor alone, may be false or begin too cold. The model doesn't let it, so any growth there may be false.", "r²SCAN+rVV10": 0.0, "optB88-vdW": 325.0, "RPBE": 0.0}, {"member": "SiH4", "note": "For this halide the functionals may err downhill. rev-vdW-DF2's enthalpy of 1/4 [CuI]4(g) → Cu(s) + 1/2 I2(g) at 25 °C is 0.16 eV, 62% under ωB97M-V's 0.42 (which uses the metal's measured sublimation), and optB88-vdW's is near it. So their growth, above all by the precursor alone, may be false or begin too cold. The model doesn't let it, so any growth there may be false.", "rev-vdW-DF2": 0.0, "r²SCAN+rVV10": 0.0, "RPBE": 0.0}, {"member": "Zn(C2H5)2", "note": "The model keeps such atoms on top, for another dose to remove, so a real film may be less pure, or that solid. For this halide the functionals may err downhill. rev-vdW-DF2's enthalpy of 1/4 [CuI]4(g) → Cu(s) + 1/2 I2(g) at 25 °C is 0.16 eV, 62% under ωB97M-V's 0.42 (which uses the metal's measured sublimation), and optB88-vdW's is near it. So their growth, above all by the precursor alone, may be false or begin too cold. That rate is an upper bound, and the pressure can be several powers of ten off, so any etching, onset or end of growth there is unsure. The model doesn't let it, so any growth there may be false. It may be saturated, since one layer of Zn can reduce about 45 of a monohalide. Only thresholds tell the two apart, so it may still rise in step with the dose."}, {"member": "chd", "note": "For this halide the functionals may err downhill. rev-vdW-DF2's enthalpy of 1/4 [CuI]4(g) → Cu(s) + 1/2 I2(g) at 25 °C is 0.16 eV, 62% under ωB97M-V's 0.42 (which uses the metal's measured sublimation), and optB88-vdW's is near it. So their growth, above all by the precursor alone, may be false or begin too cold. The model doesn't let it, so any growth there may be false.", "rev-vdW-DF2": 0.0, "r²SCAN+rVV10": 0.0, "optB88-vdW": 0.0, "RPBE": 0.0}]}]}